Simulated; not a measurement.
{"molecule": "HfO(OH)2", "what": "The cross section and rate for the ionisation of dihydroxooxohafnium by electrons, with its polarisability, in the gas", "formula": "H2HfO3", "ligands": {"OH": "hydroxo"}, "about": "Each species is calculated as one molecule in vacuum, in its lowest form found. Molecules are chosen to fill series, and some have never been made.", "series": ["The ions of MO(OH)2, in the gas", "The ions of Hf(O)X2, in the gas", "The ions of HfO(OH)ₙ, in the gas"], "method": {"structure": "The lowest form found of the neutral, a singlet, from starts that the learned potential OrbMol-v2 proposed. It was relaxed in ωB97X-D3(BJ), in PySCF.", "cross_section": "The binary-encounter-Bethe (BEB) model of Kim and Rudd (Phys. Rev. A 50, 3954), a formula with no fitted constant, on the binding and kinetic energies of Hartree–Fock orbitals from PySCF 2.15.1. Those are in def2-TZVP. The level with the largest share (100%) of the orbital that ωB97X-D3(BJ)'s ion lacks is moved to ωB97M-V's vertical ionisation energy, as is any that lies above that, and the others keep Hartree–Fock's energies, which are often too deep. The rates depend strongly on those levels, so they're rougher than the peak. It's the total over all the ions that a collision gives, but leaves out excitation followed by autoionisation. Orbitals of like energies are listed together. Atoms beyond Ne have that basis uncontracted, and SBKJC core potentials, after Huo and Kim (Chem. Phys. Lett. 319, 576). Ionisation from those cores is left out.", "on_G₀W₀'s_levels": "The same sum, on ωB97X-D3(BJ)'s orbitals in that basis, with their binding energies from PySCF's G₀W₀ (density-fitted, by analytic continuation), and with no level moved. Each estimates a band of the photoelectron spectrum, without spin–orbit coupling, though beyond about 20 eV a real band often breaks up into satellites. Levels that DFT puts deeper than 40 eV only keep DFT's energies, and are marked so. A level's make-up is Löwdin's, in the free atoms' orbitals.", "dipole_and_polarisability": "ωB97M-V without its VV10 term, in PySCF, with all electrons in x2c-TZVPPall and diffuse functions. The polarisability is the electronic part alone, from the dipole in small static fields."}, "checks_against_measurements": ["On 1 measured peak cross section of a transition metal's compound, BEB on Hartree–Fock's levels is off by 0.30 Å² (2.0%), but that is too few to judge. BEB on G₀W₀'s levels is off by 9.7%.", "The rates, and the cross sections away from the peak, aren't checked.", "On 23 measured first photoelectron bands of transition metals' compounds (mostly closed shells), G₀W₀ is off by a mean of 0.25 eV (2.6%) and at most 0.7 eV, which passes the limit of 5% that was set beforehand. Their deeper levels aren't checked.", "On 16 measured polarisabilities (of hydrides, halides, three metallocenes and OsO4), ωB97M-V is off by a mean of 0.31 Å³ (3.6%), which passes the limit of 6% that was set beforehand, as do its trends. It had no case like this one, so this counts as unchecked."], "vertical_ionisation_energy_eV": {"ωB97M-V": 10.17, "PBE0-D3(BJ)": 10.09, "r²SCAN-D4": 10.07, "B2GP-PLYP-D3(BJ)": 10.38, "CCSD(T)": 10.41}, "Hartree–Fock_orbitals_[binding_eV,kinetic_eV,electrons]": [[11.5, 51.9, 4, "moved to the ionisation energy"], [12.1, 63.7, 2], [13.3, 59.7, 2], [13.7, 55.4, 4], [14.4, 55.1, 2], [18.3, 53.2, 4], [30.6, 80.1, 2], [34.9, 73.9, 4], [45.6, 43.3, 6], [81.7, 33.0, 2], [558.4, 794.5, 6]], "BEB_cross_section_Å²": {"12 eV": 0.346, "15 eV": 1.27, "20 eV": 3.17, "30 eV": 5.91, "50 eV": 8.39, "70 eV": 9.24, "100 eV": 9.37, "200 eV": 7.95, "500 eV": 4.92, "1000 eV": 3.05}, "its_peak": {"eV": 89, "Å²": 9.41}, "BEB_rate_coefficient_for_Maxwellian_electrons_m³_per_s": {"kT = 2 eV": {"value": 2e-16, "with_the_methods'_highest_and_lowest_ionisation_energies": [1.8e-16, 2.1e-16]}, "kT = 3 eV": {"value": 1.7e-15, "with_the_methods'_highest_and_lowest_ionisation_energies": [1.6e-15, 1.8e-15]}, "kT = 5 eV": {"value": 1.1e-14, "with_the_methods'_highest_and_lowest_ionisation_energies": [1.1e-14, 1.2e-14]}, "kT = 10 eV": {"value": 6e-14, "with_the_methods'_highest_and_lowest_ionisation_energies": [5.9e-14, 6.1e-14]}}, "on_G₀W₀'s_levels": {"G₀W₀_levels_[binding_eV,kinetic_eV,electrons,make-up]": [[10.4, 55.3, 2, "84% O 2p"], [10.5, 64.4, 2, "86% O 2p"], [10.6, 52.7, 2, "80% O 2p"], [11.7, 61.2, 2, "98% O 2p"], [12.2, 55.7, 4, "88% O 2p"], [12.7, 54.8, 2, "82% O 2p"], [16.8, 54.8, 4, "71% O 2p"], [25.9, 81.8, 2, "81% O 2s"], [30.3, 74.7, 4, "74% O 2s"], [41.2, 43.0, 6, "95% Hf 5p", "DFT's"], [73.1, 33.4, 2, "98% Hf 5s", "DFT's"], [522.0, 793.9, 6, "100% O 1s", "DFT's"]], "BEB_cross_section_Å²": {"12 eV": 0.385, "15 eV": 1.76, "20 eV": 3.96, "30 eV": 6.94, "50 eV": 9.66, "70 eV": 10.5, "100 eV": 10.6, "200 eV": 8.89, "500 eV": 5.47, "1000 eV": 3.38}, "its_peak": {"eV": 86, "Å²": 10.7}, "BEB_rate_coefficient_for_Maxwellian_electrons_m³_per_s": {"kT = 2 eV": 2.5e-16, "kT = 3 eV": 2.2e-15, "kT = 5 eV": 1.4e-14, "kT = 10 eV": 7.2e-14}, "agreement": "Its first level, at 10.39 eV, is 2% above ωB97M-V's vertical ionisation energy without its spin–orbit shift. Its peak is 13% above that on Hartree–Fock's levels, and its rate at kT = 3 eV is 27% above theirs."}, "in_ωB97M-V": {"dipole_moment_D": 3.36, "mean_polarisability_Å³": 7.09}, "atoms_in_ωB97X-D3(BJ)_Å": "Hf 0.000 0.000 0.000; O 0.902 0.969 1.171; O -0.390 -1.842 0.583; H -0.223 -2.427 1.319; O 0.519 0.277 -1.881; H 1.145 0.770 -2.408", "run_times": ["ωB97X-D3(BJ) relaxations of a neutral species, with its vibrations, and its single points in four functionals and with spin–orbit coupling, and its ions at that structure, its Hartree–Fock orbitals and its dipole in small fields, in PySCF (6 atoms): 569 s on 4 vCPUs (AMD EPYC).", "ωB97X-D3(BJ) single points of a neutral and its cation, with the neutral's Hartree–Fock orbitals and G0W0 levels, in PySCF (6 atoms): 18 s on 4 vCPUs (AMD EPYC)."]}